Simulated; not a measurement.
{"material": "amorphous SiO₂/largely crystalline HfO₂ with an oxide layer of 75% P and 25% Li", "family": "dipole layers between amorphous silica and largely crystalline hafnia", "design": {"dopant": "Li", "codopant": "P", "share": 75}, "added_cations_1e14_per_cm2": {"Li": 1.81, "P": 5.44}, "method": "Learned potentials made this structure. NEP89 quenched the two films, and PET-MAD relaxed them, and then, with every mass set to 25 u, melted the middle of the stack at 5000 K, held it at 3200 K for 4.5 ps, cooled it to 1400 K in 9 ps and then to 100 K, and relaxed it. r²SCAN at 500 eV (PAW, Γ point, dipole correction) then relaxed it for up to 12 steps, towards 0.12 eV/Å. Atoms tagged 0 stayed where the potentials put them, and those tagged 2 moved as one body. The undoped stacks' and crystalline oxides' values were calculated beforehand in the DFT code, with the same PAW files. A threshold shift is the vacuum step of a blank, which is the same stack with a layer of HfO₂, less this stack's. In trials with P alone, no chain of bonds joined the silica to the hafnia in 3 of 16 cells. The shift of such a cell is that of two separate faces with the oxide between them, and not of a bonded gate stack.", "check_against_measurements": "This method missed its check: for six elements, differences between mean shifts were 0.32 V off, where 0.25 was allowed and predicting no change gives 0.44. That supports a large change's direction, and not its size. The other quantities are unchecked. No measured shift was compared for Li. No measured shift was compared for P.", "limits": "There is no silicon channel, gate metal or fixed charge, and the layer was put at the interface by hand. The potentials have no explicit long-range electrostatics. PET-MAD's energies favour large dipoles more than r²SCAN's do, so it probably exaggerates differences between layers. The slab's free faces can set its gap. The melt's height is fixed by an assumed volume for each oxide, which the added thickness mostly repeats.", "note": "This is one small glass. Its step scatters from glass to glass by 0.6 to 1.2 V, depending on the layer, so only the mean of many is a prediction. A state's shares are as the DFT code divides it among the atoms, and another division would give other shares.", "zero_of_the_shifts": "The blank only adds HfO₂ to HfO₂, which should shift nothing, yet its vacuum step lies 0.26 ± 0.05 V from that of the stack with no layer, for an unknown cause. So the zero of these shifts is unsure by about that much, and those from the blank were mostly more negative than the measured ones.", "threshold_shift_of_all_cells_V": {"mean": -0.681, "standard_error": 0.123, "cells": 127, "mean_from_the_stack_with_no_layer": -0.417}, "r2SCAN": {"vacuum_step_hafnia_less_silica_eV": -2.082, "slab_gap_eV": 3.534, "highest_filled_state_shares": {"O": 0.96, "Si": 0.0, "Hf": 0.03, "P": 0.01, "Li": 0.0}, "lowest_empty_state_shares": {"O": 0.4, "Si": 0.0, "Hf": 0.6, "P": 0.0, "Li": 0.0}, "threshold_shift_V": 0.589, "largest_force_left_eV_per_angstrom": 0.108, "dopants": {"Li": {"effective_coordination_number": 2.88, "oxygen_bond_angstrom": 1.977, "share_of_its_oxygens_on_Si": 0.25, "share_of_its_oxygens_on_Hf": 0.5}, "P": {"effective_coordination_number": 3.93, "oxygen_bond_angstrom": 1.543, "share_of_its_oxygens_on_Si": 0.09, "share_of_its_oxygens_on_Hf": 0.74}}, "Si_O_Si_bridges": 45, "oxygens_on_one_Si": 6, "O_O_bonds": 0}, "HSE06_on_that_structure": {"vacuum_step_hafnia_less_silica_eV": -2.253, "slab_gap_eV": 4.586}, "structure_from_the_learned_potentials": {"cell_angstrom": [10.5, 10.5, 30.0], "elements": "O Si Si O O Si Si O O Si O O Si O O O O O Si O O O O O O O O O Si O O Si O O O Si Si O O O Si O O O Si O O Si O O Si Si Si O Si O O O O Si O O Si Si Si O Si Si O O O O Hf Hf O Hf Hf O O O Hf Hf O O O O O O O O O O Hf O O O Hf Hf Hf O O O O O O Hf O Hf O O O O O O O O O Hf Hf Hf O O O Hf O O O Hf O O Hf Hf Hf O O Hf O O Hf O O Hf O Hf O P O O O P Li O Li P O O O O P O O O P P O O O O", "tags": "100010111110100100110000101010101110111100001000010111000110101000100110121112112212122212122221121221112221121211222221211111121211212222111122111111111111111111111111", "positions_angstrom": [[10.448, 0.228, 9.991], [2.773, 7.508, 6.279], [5.548, 6.995, 7.083], [3.584, 1.217, 8.024], [1.424, 0.214, 12.321], [3.217, 6.475, 8.79], [10.23, 3.176, 12.754], [0.027, 2.185, 11.534], [4.133, 10.283, 10.286], [4.626, 10.372, 11.849], [7.557, 2.596, 9.477], [2.497, 7.604, 7.879], [2.022, 9.422, 13.115], [8.548, 8.969, 6.121], [0.393, 4.509, 6.858], [0.879, 8.285, 12.735], [6.854, 7.806, 7.595], [10.115, 5.268, 9.221], [3.655, 1.163, 9.591], [3.604, 9.395, 12.649], [9.142, 8.653, 8.692], [6.147, 5.694, 6.322], [2.276, 0.732, 5.892], [8.913, 0.657, 7.659], [4.306, 3.661, 13.75], [10.33, 0.14, 5.514], [2.088, 9.486, 14.706], [8.212, 4.478, 7.565], [0.947, 1.011, 11.008], [4.796, 1.503, 5.742], [9.366, 4.291, 11.92], [2.027, 4.667, 6.812], [3.179, 6.491, 10.4], [8.913, 9.129, 11.766], [2.211, 1.564, 10.178], [0.05, 9.358, 9.112], [6.03, 3.218, 9.691], [4.567, 1.467, 12.314], [6.15, 9.752, 11.946], [1.162, 5.116, 11.148], [6.69, 4.342, 7.022], [7.545, 0.778, 5.398], [4.416, 7.71, 6.127], [2.776, 3.269, 6.402], [7.673, 10.15, 11.515], [5.593, 3.934, 8.165], [2.401, 5.958, 5.844], [9.656, 5.201, 7.674], [9.346, 6.672, 7.063], [7.988, 0.912, 12.529], [8.824, 0.057, 6.126], [4.586, 3.156, 12.211], [10.241, 8.155, 11.589], [0.64, 8.347, 10.213], [1.202, 10.078, 6.219], [2.55, 5.073, 8.3], [4.798, 6.534, 8.444], [9.55, 6.719, 11.422], [4.859, 2.159, 9.851], [6.364, 1.635, 6.155], [5.929, 3.724, 11.29], [6.475, 1.238, 7.737], [10.116, 5.312, 10.872], [3.366, 1.736, 6.509], [7.773, 1.135, 8.721], [0.888, 9.844, 7.81], [2.698, 5.373, 11.498], [8.456, 7.984, 7.387], [6.737, 3.186, 5.91], [3.403, 3.91, 11.353], [7.634, 0.095, 9.958], [1.851, 8.677, 5.626], [3.198, 0.695, 19.032], [4.597, 2.199, 24.176], [10.032, 9.539, 20.822], [8.045, 8.666, 20.451], [4.346, 3.674, 20.396], [2.846, 1.051, 24.6], [2.74, 7.604, 17.442], [0.838, 6.757, 19.965], [2.844, 10.116, 23.073], [6.35, 10.115, 23.071], [4.934, 1.968, 19.593], [4.597, 3.452, 22.594], [7.727, 5.011, 18.719], [6.349, 8.742, 24.541], [9.847, 8.741, 24.552], [8.108, 8.704, 22.59], [5.459, 3.682, 16.729], [2.845, 6.303, 24.601], [9.239, 4.374, 20.596], [4.597, 0.727, 22.785], [9.844, 4.861, 23.077], [8.097, 5.98, 22.781], [6.348, 1.05, 24.599], [6.477, 4.415, 20.807], [0.959, 3.307, 20.518], [4.596, 7.45, 24.173], [2.38, 4.702, 14.53], [1.089, 8.704, 22.59], [8.099, 3.454, 22.592], [10.32, 1.768, 20.384], [8.219, 10.296, 19.286], [6.41, 10.071, 20.975], [1.096, 0.731, 22.784], [2.844, 4.863, 23.079], [4.596, 5.977, 22.786], [2.245, 6.142, 18.693], [0.166, 8.136, 16.269], [6.348, 3.492, 24.547], [6.376, 7.584, 20.052], [8.099, 0.73, 22.781], [2.726, 4.74, 20.94], [3.563, 5.254, 16.272], [1.096, 3.452, 22.597], [2.843, 8.743, 24.541], [6.347, 6.302, 24.6], [8.099, 2.197, 24.175], [6.347, 4.864, 23.076], [10.129, 0.388, 19.025], [4.598, 8.702, 22.59], [1.322, 9.75, 18.812], [2.845, 5.888, 13.014], [1.953, 9.157, 16.634], [6.899, 0.69, 17.132], [3.222, 7.483, 20.046], [2.949, 9.954, 20.901], [8.098, 7.45, 24.172], [9.313, 2.376, 13.927], [9.842, 3.49, 24.551], [7.723, 6.771, 17.63], [4.766, 8.64, 20.45], [1.093, 7.451, 24.174], [2.634, 2.259, 20.402], [9.844, 6.298, 24.602], [9.847, 10.112, 23.075], [9.847, 1.046, 24.602], [1.094, 5.978, 22.786], [6.525, 0.843, 19.176], [9.386, 0.177, 17.059], [4.882, 10.01, 18.969], [1.369, 8.517, 20.511], [2.847, 3.492, 24.552], [1.096, 2.197, 24.179], [1.556, 3.389, 16.114], [8.014, 10.296, 16.499], [1.052, 3.639, 13.514], [0.885, 1.728, 17.947], [1.426, 4.023, 18.617], [1.748, 2.924, 17.517], [4.428, 1.941, 16.457], [7.649, 2.611, 19.541], [5.854, 3.708, 14.84], [4.812, 4.984, 17.141], [0.606, 5.996, 17.491], [3.198, 2.523, 17.806], [4.237, 4.946, 18.658], [9.027, 6.259, 16.211], [7.833, 4.099, 19.951], [5.795, 6.174, 17.087], [8.799, 7.639, 18.974], [0.817, 6.01, 15.031], [0.057, 6.607, 16.217], [8.017, 1.509, 13.957], [8.163, 0.238, 14.932], [3.164, 0.139, 17.125], [6.83, 2.282, 14.347], [7.64, 8.832, 16.603]]}, "structure_after_r2SCAN": {"cell_angstrom": [10.5, 10.5, 30.0], "elements": "O Si Si O O Si Si O O Si O O Si O O O O O Si O O O O O O O O O Si O O Si O O O Si Si O O O Si O O O Si O O Si O O Si Si Si O Si O O O O Si O O Si Si Si O Si Si O O O O Hf Hf O Hf Hf O O O Hf Hf O O O O O O O O O O Hf O O O Hf Hf Hf O O O O O O Hf O Hf O O O O O O O O O Hf Hf Hf O O O Hf O O O Hf O O Hf Hf Hf O O Hf O O Hf O O Hf O Hf O P O O O P Li O Li P O O O O P O O O P P O O O O", "tags": "100010111110100100110000101010101110111100001000010111000110101000100110121112112212122212122221121221112221121211222221211111121211212222111122111111111111111111111111", "positions_angstrom": [[10.442, 0.26, 9.954], [2.773, 7.508, 6.279], [5.548, 6.995, 7.083], [3.584, 1.217, 8.024], [1.455, 0.235, 12.219], [3.217, 6.475, 8.79], [10.38, 3.267, 12.704], [0.105, 2.256, 11.487], [4.204, 10.293, 10.261], [4.69, 10.386, 11.825], [7.588, 2.601, 9.455], [2.497, 7.604, 7.879], [2.078, 9.497, 13.051], [8.548, 8.969, 6.121], [0.393, 4.509, 6.858], [0.951, 8.323, 12.748], [6.854, 7.806, 7.595], [10.115, 5.268, 9.221], [3.693, 1.166, 9.579], [3.657, 9.402, 12.596], [9.142, 8.653, 8.692], [6.147, 5.694, 6.322], [2.276, 0.732, 5.892], [8.913, 0.657, 7.659], [4.507, 3.707, 13.653], [10.33, 0.14, 5.514], [2.16, 9.756, 14.609], [8.212, 4.478, 7.565], [0.967, 1.051, 10.934], [4.796, 1.503, 5.742], [9.45, 4.355, 11.916], [2.027, 4.667, 6.812], [3.215, 6.547, 10.383], [8.971, 9.165, 11.781], [2.251, 1.588, 10.139], [0.05, 9.358, 9.112], [6.064, 3.221, 9.65], [4.618, 1.484, 12.28], [6.222, 9.798, 11.977], [1.228, 5.179, 11.123], [6.69, 4.342, 7.022], [7.545, 0.778, 5.398], [4.416, 7.71, 6.127], [2.776, 3.269, 6.402], [7.735, 10.178, 11.51], [5.593, 3.934, 8.165], [2.401, 5.958, 5.844], [9.656, 5.201, 7.674], [9.346, 6.672, 7.063], [8.111, 0.987, 12.454], [8.824, 0.057, 6.126], [4.654, 3.164, 12.114], [10.303, 8.196, 11.61], [0.68, 8.388, 10.222], [1.202, 10.078, 6.219], [2.55, 5.073, 8.3], [4.798, 6.534, 8.444], [9.609, 6.767, 11.423], [4.891, 2.17, 9.852], [6.364, 1.635, 6.155], [5.993, 3.752, 11.234], [6.475, 1.238, 7.737], [10.179, 5.37, 10.857], [3.366, 1.736, 6.509], [7.773, 1.135, 8.721], [0.888, 9.844, 7.81], [2.774, 5.405, 11.45], [8.456, 7.984, 7.387], [6.737, 3.186, 5.91], [3.448, 3.924, 11.298], [7.644, 0.097, 9.954], [1.851, 8.677, 5.626], [3.888, 0.806, 18.705], [5.281, 2.28, 23.903], [10.689, 9.659, 20.598], [8.748, 8.754, 20.185], [5.029, 3.788, 20.133], [3.53, 1.132, 24.327], [3.224, 7.676, 17.107], [1.545, 6.81, 19.74], [3.528, 10.198, 22.799], [7.033, 10.196, 22.798], [5.598, 2.131, 19.236], [5.281, 3.533, 22.321], [8.286, 5.104, 18.486], [7.033, 8.824, 24.268], [10.531, 8.822, 24.279], [8.792, 8.785, 22.316], [6.093, 3.956, 16.323], [3.528, 6.384, 24.328], [9.89, 4.519, 20.331], [5.281, 0.809, 22.512], [10.528, 4.943, 22.804], [8.78, 6.061, 22.508], [7.032, 1.131, 24.326], [7.142, 4.527, 20.587], [1.679, 3.406, 20.241], [5.28, 7.531, 23.9], [2.651, 4.728, 14.413], [1.772, 8.785, 22.316], [8.783, 3.535, 22.319], [10.981, 1.9, 20.175], [8.872, 10.381, 19.05], [7.063, 10.131, 20.734], [1.78, 0.812, 22.51], [3.527, 4.944, 22.806], [5.279, 6.058, 22.513], [2.869, 6.209, 18.347], [0.586, 8.173, 16.229], [7.032, 3.573, 24.274], [7.04, 7.765, 19.494], [8.783, 0.812, 22.508], [3.408, 4.83, 20.693], [3.981, 5.326, 16.177], [1.779, 3.534, 22.324], [3.526, 8.824, 24.268], [7.03, 6.383, 24.326], [8.783, 2.279, 23.901], [7.03, 4.945, 22.803], [10.76, 0.516, 18.835], [5.282, 8.783, 22.316], [1.843, 9.779, 18.566], [3.049, 5.951, 12.924], [2.343, 9.26, 16.491], [7.521, 0.87, 16.994], [3.898, 7.592, 19.689], [3.624, 10.031, 20.605], [8.782, 7.531, 23.899], [9.417, 2.502, 13.863], [10.526, 3.571, 24.277], [8.164, 6.965, 17.574], [5.413, 8.744, 20.14], [1.777, 7.532, 23.9], [3.34, 2.365, 20.127], [10.527, 6.379, 24.328], [10.531, 10.193, 22.801], [10.53, 1.128, 24.329], [1.778, 6.06, 22.512], [7.184, 0.965, 19.016], [9.993, 0.333, 16.831], [5.57, 10.146, 18.72], [2.037, 8.58, 20.236], [3.53, 3.574, 24.279], [1.78, 2.278, 23.906], [2.004, 3.348, 15.899], [8.589, 10.421, 16.371], [1.222, 3.721, 13.429], [1.681, 1.733, 17.823], [2.202, 4.065, 18.336], [2.454, 2.94, 17.252], [5.466, 2.168, 15.989], [8.327, 2.714, 19.345], [6.269, 3.93, 14.404], [5.362, 5.149, 16.871], [1.098, 5.986, 17.349], [3.923, 2.554, 17.357], [4.901, 5.009, 18.416], [9.436, 6.334, 16.143], [8.489, 4.214, 19.712], [6.255, 6.399, 16.848], [9.521, 7.655, 18.821], [1.178, 6.084, 14.914], [0.459, 6.654, 16.14], [8.208, 1.537, 13.891], [8.573, 0.268, 14.788], [3.752, 0.076, 16.917], [6.96, 2.17, 14.378], [8.196, 8.975, 16.564]]}, "run_times": ["melt and quench of 2 cells with the learned potential PET-MAD, 64 runs (168 atoms): 2,181 to 4,657 s each on 4 vCPUs (AMD EPYC, Intel Xeon).", "r²SCAN relaxation, 128 runs (168 atoms): 106 to 568 s each on 16 vCPUs (AMD EPYC, Intel Xeon).", "HSE06 single point, 4 runs (168 atoms): 390 to 736 s each on 16 vCPUs (AMD EPYC, Intel Xeon)."]}